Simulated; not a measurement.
{"formula": "GeP", "space_group": "R-3m", "property": "relaxed structure and formation energy", "method": {"name": "r²SCAN+rVV10", "program": "dft", "known_error": "On layered crystals in our tests, it missed measured formation enthalpies by 0.08 eV per atom and volumes by 1.9% on average. Its competing phases and elements may have used any of our builds. Put on one zero, their energies agreed within 0.13 meV per atom in nine of ten, but about one magnetic run in fifty ended in another state."}, "notes": ["A learned potential took the relaxation's first steps, and DFT finished it. No distortion of lower symmetry was looked for, except any that an order of spins or orbitals brings, so the crystal may be unstable against one.", "The hull is built from a list of measured and predicted phases of these elements, in the same method. Most of those were relaxed by a learned potential and then loosely by DFT, which in a few left the potential's cell as it was.", "The formation energy is relative to diamond Ge and black P (measured enthalpies usually start from red P or else from white P, which lies higher)."], "caution": "Some of these results are doubtful; see the notes after them.", "structure": {"cell": {"a": 3.626, "c": 23.023}, "sites": [["Ge", "6c", 0, 0, 0.0531], ["P", "6c", 0, 0, 0.2349]], "relaxed_in": "r²SCAN+rVV10", "before_relaxation": {"source": "a calculated one from the Alexandria database", "space_group": "R-3m", "cell": {"a": 3.662, "c": 24.696}, "sites": [["Ge", "6c", 0, 0, 0.0502], ["P", "6c", 0, 0, 0.2402]]}}, "values": {"formation_energy_eV_per_atom": -0.003, "energy_above_hull_meV_per_atom": 18, "cohesive_energy_eV_per_atom": 3.81, "band_gap_eV": 0.0, "states_at_fermi_level_per_eV_per_atom": 0.03, "unenhanced_sommerfeld_coefficient_mJ_per_K2_per_mol_of_atoms": 0.08, "density_g_per_cm3": 3.94, "volume_Å3_per_atom": 21.85, "magnetic_order": "none", "dimensions_of_bonding": 2, "is_polar": false, "nearest_neighbours_Å": {"Ge–P": 2.34}, "neighbours": {"Ge": "3 P at 2.34 Å and 1 Ge at 2.44 Å [GeP₃, with angles of 102°]", "P": "3 Ge at 2.34 Å"}, "lowest_mixture_of_other_formulas": [{"formula": "GeP2", "space_group": "Pbam", "share_of_atoms": 0.75, "formation_energy_eV_per_atom": -0.011, "structure_is_by_analogy": true}, {"formula": "Ge", "share_of_atoms": 0.25}], "energy_above_that_mixture_meV_per_atom": 5}, "measured": ["Measured on GeP (C2/m): band gap 0.9 eV.", "Measured on GeP (tetragonal high-pressure phase (distorted NaCl), quenched, I4mm): density 4.9 g/cm³ (X-ray density).", "Measured on GeP (C2/m): formation enthalpy -21 kJ/mol, or -0.109 eV/atom (298.15 K).", "Measured on GeP (C2/m): formation enthalpy -21 kJ/mol (298.15 K).", "Measured on GeP (C2/m): volume 20.75 Å³/atom (90 K, diffraction)."], "notes_on_the_results": {"notes": ["The states at the Fermi level are averaged over about 0.1 eV. Its bands overlap so little that this average may be what gives it most of them, so they and the Sommerfeld coefficient are only rough.", "Through its 3 P, Ge shares corners with 6 Ge (Ge–P–Ge 102°).", "The strongest bonds, judged by their lengths, form layers, and the shortest contact between those is P–P at 3.77 Å.", "The crystal lies 18 meV per atom above another structure of this formula, a measured one (COD 1562070) in space group C2/m. That structure has a formation energy of −0.021 eV per atom and 21.2 Å³ per atom, and is listed with 12 atoms in its primitive cell. On its own mesh of k-points, that structure's gap is 0.8 eV in r²SCAN+rVV10 (a full calculation, which looks between those k-points, may find it up to 1 eV narrower, or closed).", "No moments survive from a start with parallel spins.", "It has no gap, as the valence and conduction bands overlap, by at least 0.19 eV.", "Its bands, in r²SCAN+rVV10, touch or overlap only slightly, and that functional can close a real gap."]}, "run_times": {"relaxation_and_ground_state": ["The learned potential PET-MAD, first guess at the structure, which DFT may not use (4 atoms): 14 s on 4 vCPUs (AMD EPYC).", "r²SCAN+rVV10 single point (4 atoms, 100 k-points, spin-polarised): 4 s on 4 vCPUs (AMD EPYC).", "r²SCAN+rVV10 relaxation, 2 runs (4 atoms): 8 s (100 k-points, 7 steps) and 12 s (400 k-points, 6 steps) on 4 vCPUs (AMD EPYC).", "r²SCAN+rVV10 relaxation (4 atoms, 2,700 k-points, 6 steps): 13 s on 16 vCPUs (AMD EPYC).", "r²SCAN+rVV10 single point with band energies, 2 runs (4 atoms, 578 k-points): 5 s (bands at 8 k-points) and 12 s (bands at 267 k-points) on 4 vCPUs (AMD EPYC).", "r²SCAN+rVV10 single point with band energies (4 atoms, 578 k-points, bands at 1,030 k-points): 8 s on 16 vCPUs (AMD EPYC).", "Together these used 9.3 vCPU-minutes."]}}